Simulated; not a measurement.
{"formula": "MnV2Se4S2", "space_group": "R3m", "property": "band gap", "method": {"name": "HSE06, without phonons or spin–orbit coupling", "program": "dft", "known_error": "In our tests HSE06 left no gap in two magnets that are measured to have one of about 1 eV or more."}, "notes": ["The calculation keeps the crystal's symmetry, so it could miss a gap that needs orbitals or charges to order, or atoms to pair.", "The remaining notes are on the crystal's structure and ground state.", "Without a U, r²SCAN+rVV10 can turn an insulating sulfide or selenide with moments into a metal, as r²SCAN did GaV₄S₈ in our tests, though most such metals had no gap in HSE06 either.", "r²SCAN+rVV10 can give a metal moments that are too large, or that the real one lacks, and can choose the wrong order."], "caution": "The crystal's structure or ground state is in some doubt; see the notes after the results.", "structure": {"cell": {"a": 3.332, "c": 55.571}, "sites": [["Mn", "3a", 0, 0, 0], ["V", "3a", 0, 0, 0.2239], ["V", "3a", 0, 0, 0.775], ["Se", "3a", 0, 0, 0.08], ["Se", "3a", 0, 0, 0.1369], ["Se", "3a", 0, 0, 0.8621], ["Se", "3a", 0, 0, 0.919], ["S", "3a", 0, 0, 0.3082], ["S", "3a", 0, 0, 0.3585]], "relaxed_in": "r²SCAN+rVV10", "starting_structure": "a calculated one from the Alexandria database"}, "values": {"band_gap_eV": 0.0}, "ground_state": {"method": "r²SCAN+rVV10", "program": "dft", "energy_above_hull_meV_per_atom": 134, "band_gap_eV": 0.0, "magnetic_order": "ferrimagnetic", "kind_of_order_is_decided_in_this_method": false}, "notes_on_the_results": {"notes": ["The valence and conduction bands overlap, by at least 0.55 eV.", "It isn't counted as a half-metal in HSE06: the minority spin has a gap of 0.70 eV, but the Fermi level lies at or beyond its upper edge.", "The remaining notes are on the crystal's structure and ground state.", "The crystal's relaxation began in space group P3m1 with 9 atoms in the primitive cell, and didn't keep that symmetry.", "The magnetic order is undecided, since the lowest states are too close to rank with confidence."]}, "run_times": {"this_property": ["HSE06 single point with band energies, 2 runs (9 atoms, 100 k-points, bands at 11 k-points, spin-polarised): 1.9 to 2.4 min each on 16 vCPUs (AMD EPYC).", "PBEsol+U single point, 3 runs (9 atoms, 25 k-points, spin-polarised): 21 to 57 s each on 4 vCPUs (AMD EPYC), summing to 1.7 min.", "PBEsol+U search for the lowest filling of the orbitals (9 atoms, 25 k-points, spin-polarised, light settings): 4.4 min on 4 vCPUs (AMD EPYC).", "PBEsol+U single point (9 atoms, 25 k-points, spin-polarised): 12 s on 4 vCPUs (AMD EPYC).", "Together these used 95 vCPU-minutes."]}}